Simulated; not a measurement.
{"title": "the first reaction of H• near the Si–Si back bond of (*GeCl)(*Si)₂SiCl, on Si₀.₅Ge₀.₅(100)-(2×1), with one Cl on each dimer atom, at site 6", "sort": "an etchant's first reaction at a bond", "process": "chemical etching, by neutral molecules or atoms in a vacuum, with no ions, light or solvent", "equation": "the surface + H(g) → H (on its neighbour Si48), with the surface's Si35–Si48 parted", "notation": "A star marks an atom that is bound to the rest of the solid, a dot a dangling bond, and (g) one molecule or atom in the gas.", "surface": "Si₀.₅Ge₀.₅(100)-(2×1), with one Cl on each dimer atom.", "molecules": ["H, hydrogen atom"], "method": {"slab": "The slab was cut from the bulk crystal, with 7 atomic layers and an H-capped back. The lowest 2 layers and their H are held. For this record DFT relaxed all but the 32 held atoms of the slab's 80 (Ge₂₈Si₂₈H₁₆Cl₈), in a periodic cell of 11.07 by 11.07 Å at 90° (1.22 nm²) that is 25 Å high.", "dft": "Plane-wave PAW DFT, with a cutoff of 510 eV (around which the plane waves fade out), a 2×2 mesh of k-points shifted from Γ by 0.5 and 0.5 of a step, Gaussian smearing of 0.01 eV and a dipole correction. Each gas is one molecule in a box, at the same cutoff. Structures were converged on r²SCAN+rVV10's own forces, to 0.03 eV/Å unless a doubt says otherwise, by our optimiser, in which a learned potential only chooses the next point. Each energy is then a single point with a search for lower electronic states, magnetic ones included. The values in HSE06-D3(BJ), rev-vdW-DF2 and RPBE are such single points on r²SCAN+rVV10's structures, and not those methods' own minima or saddles. RPBE has no dispersion term, so can put a state that dispersion binds, as it does a large adsorbed molecule, far too high.", "search": "Paths were searched with the potential PET-MAD (PET-MAD-S 1.6, learned from r²SCAN without spin), with D3(BJ) added. From 3 choices of reacting atoms it relaxed 80 poses with the bonds half made, tried to climb from 13 of them to saddles, and drove the bonds from 26 other starts, and found 0 paths. The choices were of these sorts: at the reacting atom; at its neighbour. One of the lowest paths was then tried in DFT. Each saddle has a negative curvature in DFT, and was followed down on both sides. A lower path, or another reaction altogether, may exist. Any barrier between the gas and the path's start wasn't searched for in DFT. Beside those counts, a second search from 29 new starts, with another learned potential, offered DFT one further path. The path that is given came from it. Paths that begin after some other reaction were refused.", "clusters": "A value “on a cluster” is the slab's in HSE06-D3(BJ), plus the named method's less HSE06-D3(BJ)'s on H19Ge3Si7, which is cut from each structure around the reacting atoms, with H on its 18 cut bonds. A gas is its own cluster. Those runs are the DFT code's, all-electron and scalar-relativistic, with the functionals in x2c-TZVPPall with added diffuse functions, and with no counterpoise correction. CCSD(T) is on restricted Hartree–Fock orbitals, with a frozen core and frozen natural orbitals, in x2c-TZVPPall, and MP2 adds the step to x2c-QZVPPall with diffuse functions, without extrapolating. Whatever the cluster leaves out, such as most of a molecule's binding by dispersion, stays the hybrid's. As a test of the cut, the change from r²SCAN+rVV10 to HSE06-D3(BJ) in the reaction energy differs by 0.01 eV between cluster and slab, or 1% of that value.", "zero_point_terms": "They are harmonic, from the vibrations of 6 atoms at and around the reacting bonds, with all the others held.", "warnings": "The optimiser's points go through the program's interface for dynamics, which can warn of a trajectory's energy whenever the search jumps to an unrelated structure. A real change of electronic state at a given structure shows against its single point, and is then listed as a doubt."}, "known_errors": ["For five abstractions of H from silanes and germane by H or Br atoms in the gas, whose measured activation energies are 0.03 to 0.22 eV, r²SCAN+rVV10 and HSE06-D3(BJ) gave no barrier, and CCSD(T) on r²SCAN+rVV10's paths was 67% too low, so all missed our mark. The highest step of one atom's removal didn't predict the measured activation energies of eight whole etches of Si and SiO₂, and missed our mark. Three of those, all by halogens or their atoms, had a stage for which no path to a stable product was found, and the other five were off by 0.8 eV on average (about 80%).", "In a random 44 steps with a whole barrier, a harder search from another seed moved that by a mean 0.04 eV (3%), and lowered no highest saddle by over 0.05 eV, but in two it found only a barrier 0.3 or 0.5 eV (5 or 48%) higher. Of eight with a partial or stray path, it lowered one by 1.05 eV (75% of those barriers' mean). Of 11 with no barrier, it gave a saddle in one. ", "Energies are electronic ones, extrapolated to no smearing, with no zero-point, thermal or entropy terms and no spin–orbit coupling. They hold for this slab and coverage, and the slab's size wasn't varied for this case.", "Only this bond was searched, so the etchant may react more easily at another. "], "doubts": ["Semilocal DFT spreads an unpaired electron too widely, which usually lowers a radical's barriers, and can remove them.", "The alloy is one random arrangement, with each layer half Ge and every dimer Si–Ge, whereas Ge gathers at a real face.", "Some of these results are doubtful; see the notes after them."], "reacting_bonds": {"mechanism_searched": "A search for the cleavage of just this bond found no path from the whole etchant and surface. So this one asked only for the radical's binding to either of its atoms, and the equation tells what followed.", "how_the_search_began": "at its neighbour", "bonds_to_form": ["Si48–H81"]}, "outcome": "One saddle was found on the path.", "values": [{"quantity": "barrier", "definition": "The energy of the saddle less that of the path's start.", "eV": {"r²SCAN+rVV10": 0.01, "CCSD(T) on a cluster": 0.05, "HSE06-D3(BJ)": 0.05, "rev-vdW-DF2": 0.02, "RPBE": 0.11, "ωB97M-V on a cluster": 0.06}, "agreement": "The slab's 3 methods with dispersion span 0.04 eV.", "zero_point_term_to_add_eV": {"r²SCAN+rVV10": 0.01}}, {"quantity": "saddle's energy from the gas", "definition": "The energy of the saddle less that of the reactants apart. It's negative where the saddle lies below the gas's level.", "eV": {"r²SCAN+rVV10": -0.06, "CCSD(T) on a cluster": 0.03, "HSE06-D3(BJ)": 0.02, "rev-vdW-DF2": -0.05, "RPBE": 0.19, "ωB97M-V on a cluster": 0.05}, "agreement": "The slab's 3 methods with dispersion lie on both sides of zero, and span 0.08 eV. RPBE, without dispersion, has the opposite sign to r²SCAN+rVV10. CCSD(T) on a cluster has the opposite sign to r²SCAN+rVV10. ωB97M-V on a cluster has the opposite sign to r²SCAN+rVV10.", "zero_point_term_to_add_eV": {"r²SCAN+rVV10": 0.04}}, {"quantity": "reverse barrier", "definition": "The energy of the saddle less that of the path's end.", "eV": {"r²SCAN+rVV10": 0.98, "CCSD(T) on a cluster": 0.93, "HSE06-D3(BJ)": 0.98, "rev-vdW-DF2": 1.08, "RPBE": 0.99, "ωB97M-V on a cluster": 1.01}, "agreement": "The slab's 3 methods with dispersion span 0.10 eV, or 10% of r²SCAN+rVV10's value.", "zero_point_term_to_add_eV": {"r²SCAN+rVV10": -0.15}}, {"quantity": "largest rise", "definition": "Each method's own largest rise from one state to a later one, between the reactants and the products, among the states that it calculated. In r²SCAN+rVV10 it's from the path's start to the saddle.", "eV": {"r²SCAN+rVV10": 0.01, "CCSD(T) on a cluster": 0.05, "HSE06-D3(BJ)": 0.05, "rev-vdW-DF2": 0.02, "RPBE": 0.19, "ωB97M-V on a cluster": 0.06}, "agreement": "The slab's 3 methods with dispersion span 0.04 eV.", "zero_point_term_to_add_eV": {"r²SCAN+rVV10": 0.01}}, {"quantity": "adsorption energy", "definition": "The energy of the path's start less that of the reactants apart. It's negative where the gas binds, before it reacts. Only places near the reacting sites were searched.", "eV": {"r²SCAN+rVV10": -0.07, "CCSD(T) on a cluster": -0.02, "HSE06-D3(BJ)": -0.02, "rev-vdW-DF2": -0.07, "RPBE": 0.08, "ωB97M-V on a cluster": -0.01}, "agreement": "The slab's 3 methods with dispersion agree on the sign, and span 0.05 eV. RPBE, without dispersion, has the opposite sign to r²SCAN+rVV10.", "zero_point_term_to_add_eV": {"r²SCAN+rVV10": 0.03}}, {"quantity": "reaction energy", "definition": "The energy of the path's end less that of the reactants apart. It's negative where the step releases energy. The product is the minimum in which this path ends, and may not be the lowest.", "eV": {"r²SCAN+rVV10": -1.03, "CCSD(T) on a cluster": -0.9, "HSE06-D3(BJ)": -0.95, "rev-vdW-DF2": -1.12, "RPBE": -0.81, "ωB97M-V on a cluster": -0.96}, "agreement": "The slab's 3 methods with dispersion agree on the sign, and span 0.17 eV, or 17% of r²SCAN+rVV10's value. RPBE, without dispersion, has the same sign as r²SCAN+rVV10.", "zero_point_term_to_add_eV": {"r²SCAN+rVV10": 0.19}}], "rate_constants": {"about": "log₁₀ of rates in s⁻¹ over one saddle at one site, by harmonic transition-state theory. Each takes its method's energies, and r²SCAN+rVV10's quantum vibrations of the atoms that the zero-point terms cover, with those under 50 cm⁻¹ raised to that. The spread is that of the methods with dispersion. It isn't the whole error, since tunnelling, other paths, anharmonic motion and the other atoms' entropy are left out. None is given where a barrier is too low for the theory, or from a molecule that the method binds by under 3kT. They haven't been checked against measurements, and aren't rates of growth or etching.", "tables": [{"of": "From the gas over the saddle. It's for a free site and an ideal gas at 1 Torr, and holds while adsorbed molecules mostly desorb again. None is given where they would mostly fill the site.", "rates": [{"celsius": 25, "log10_per_second": {"r²SCAN+rVV10": null, "CCSD(T) on a cluster": 4.3, "HSE06-D3(BJ)": 4.5, "rev-vdW-DF2": 5.7, "RPBE": 1.7, "ωB97M-V on a cluster": 4.0}}, {"celsius": 250, "log10_per_second": {"r²SCAN+rVV10": 5.6, "CCSD(T) on a cluster": 4.7, "HSE06-D3(BJ)": 4.8, "rev-vdW-DF2": 5.5, "RPBE": 3.3, "ωB97M-V on a cluster": 4.6}, "spread_in_decades": 1.0}, {"celsius": 600, "log10_per_second": {"r²SCAN+rVV10": 5.5, "CCSD(T) on a cluster": 5.0, "HSE06-D3(BJ)": 5.0, "rev-vdW-DF2": 5.5, "RPBE": 4.1, "ωB97M-V on a cluster": 4.9}, "spread_in_decades": 0.6}]}, {"of": "Backwards from the path's end over the saddle.", "rates": [{"celsius": 25, "log10_per_second": {"r²SCAN+rVV10": -1.3, "CCSD(T) on a cluster": -0.6, "HSE06-D3(BJ)": -1.4, "rev-vdW-DF2": -3.0, "RPBE": -1.6, "ωB97M-V on a cluster": -2.0}, "spread_in_decades": 2.4}, {"celsius": 250, "log10_per_second": {"r²SCAN+rVV10": 5.0, "CCSD(T) on a cluster": 5.4, "HSE06-D3(BJ)": 5.0, "rev-vdW-DF2": 4.0, "RPBE": 4.8, "ωB97M-V on a cluster": 4.6}, "spread_in_decades": 1.4}, {"celsius": 600, "log10_per_second": {"r²SCAN+rVV10": 8.4, "CCSD(T) on a cluster": 8.7, "HSE06-D3(BJ)": 8.4, "rev-vdW-DF2": 7.8, "RPBE": 8.3, "ωB97M-V on a cluster": 8.2}, "spread_in_decades": 0.9}]}]}, "states": {"about": "All of these are r²SCAN+rVV10's, unless a key names another method. An atom's number is its place in the cell, and a bonded neighbour is any atom within about 1.3 times the sum of the covalent radii, which at a saddle can be a mere contact. Energies count from the surface before the step, with any arriving gas far away. An imaginary wavenumber is from DFT's curvature along a direction that the optimiser's model gave, so its size is a lower limit. Stiff vibrations are the harmonic ones above 1300 cm⁻¹, of the atoms around the reacting bonds alone. Bader's charges are left out where their basins were doubtful, and on a slab with covalent bonds between like atoms, where their signs can mislead. Löwdin's are on another scale, and are too positive by the electrons that their orbitals miss, as their mean shows. Atoms' moments are Hirshfeld's. A slab's gap and edges are those of the whole thin slab at its k-points, surface states and underside included, so they aren't the material's own. Those points omit Γ, so they can overstate even the slab's gap, and serve only to compare states. The dipole is the whole cell's, and is positive where its positive end is on top.", "in_order": [{"state": "the surface before the step", "is": "a minimum", "bonded_neighbours_Å": {"Si48": "Si55 2.36, Si35 2.36, Si40 2.39, Ge56 2.41"}, "loewdin_charges_e": {"Si48": 0.01, "mean of all atoms": 0.04}, "gap_eV": {"r²SCAN+rVV10": 1.48, "HSE06-D3(BJ)": 1.89}, "band_edges_from_the_vacuum_eV": {"r²SCAN+rVV10": {"highest_filled": -6.31, "lowest_empty": -4.84}, "HSE06-D3(BJ)": {"highest_filled": -6.61, "lowest_empty": -4.72}}, "dipole_e_Å": -0.9}, {"state": "the arriving gas", "is": "an atom of H", "bonded_neighbours_Å": {"H81": "none"}, "loewdin_charges_e": {"H81": 0.0, "mean of all atoms": 0.0}, "moments_muB": {"molecule": 1.0, "H81": 1.0}}, {"state": "the path's start", "is": "a minimum", "energy_eV": -0.07, "lengths_Å": {"Si48–H81": 5.11}, "bonded_neighbours_Å": {"Si48": "Si55 2.36, Si35 2.36, Si40 2.39, Ge56 2.41", "H81": "none"}, "loewdin_charges_e": {"Si48": 0.01, "H81": -0.01, "mean of all atoms": 0.04}, "moments_muB": {"cell": 1.0, "H81": 0.89}, "gap_eV": {"r²SCAN+rVV10": 1.48, "HSE06-D3(BJ)": 1.89}, "dipole_e_Å": -0.92}, {"state": "the saddle", "is": "a saddle", "energy_eV": -0.06, "lengths_Å": {"Si48–H81": 4.27}, "imaginary_wavenumber_per_cm": 178, "bonded_neighbours_Å": {"Si48": "Si55 2.36, Si35 2.37, Si40 2.39, Ge56 2.41", "H81": "none"}, "loewdin_charges_e": {"Si48": 0.01, "H81": -0.03, "mean of all atoms": 0.04}, "moments_muB": {"cell": 1.0, "H81": 0.82}, "gap_eV": {"r²SCAN+rVV10": 1.48, "HSE06-D3(BJ)": 1.89}, "dipole_e_Å": -0.91}, {"state": "the path's end", "is": "a minimum", "energy_eV": -1.03, "lengths_Å": {"Si48–H81": 1.51}, "stiff_vibrations_per_cm": [2074], "bonded_neighbours_Å": {"Si48": "H81 1.51, Si55 2.37, Si40 2.41, Ge56 2.42", "H81": "Si48 1.51"}, "loewdin_charges_e": {"Si48": 0.09, "H81": -0.04, "mean of all atoms": 0.04}, "moments_muB": {"cell": 1.0, "Si35": 0.43}, "gap_eV": {"r²SCAN+rVV10": 0.73, "HSE06-D3(BJ)": 1.03}, "dipole_e_Å": -0.96, "other_bonds_since_the_reactants": "Si35–Si48 parted"}]}, "structures": {"about": "Positions in Å of the reacting groups and the atoms that hold them, with the vacuum along +z. The minima and saddles are r²SCAN+rVV10's. The slab is periodic in its plane, so two bonded atoms may be printed a cell apart.", "the path's start": "Si35 2.77 -0.01 12.38; Si40 0.03 2.77 12.57; Si48 1.43 1.30 13.83; Si55 0.48 -0.46 15.08; Ge56 3.27 2.18 15.11; H81 -0.01 2.76 18.51", "the saddle": "Si35 2.77 -0.01 12.38; Si40 0.03 2.77 12.58; Si48 1.43 1.30 13.84; Si55 0.49 -0.47 15.08; Ge56 3.28 2.18 15.11; H81 -0.03 2.77 17.57", "the path's end": "Si35 2.83 -0.06 12.35; Si40 0.03 2.76 12.57; Si48 1.07 1.66 14.44; Si55 0.47 -0.52 15.16; Ge56 3.32 2.18 15.17; H81 0.36 2.44 15.52"}, "notes_on_the_results": {"doubts": ["By the path's end, Si35–Si48 parted too. The search didn't ask for that, and the energies include it.", "At the saddle none of the step's own bonds is clearly forming or breaking: each is either well beyond a bond's length or little changed by the unstable mode, in which H81 moves most. So it's either a very loose saddle or that of another motion on the way, such as a group's turning. Values that rest on it are this path's, and a better path may lie lower."]}, "run_times": ["search for the step's paths with the learned potential PET-MAD and D3(BJ), 2 runs (81 atoms): 1,666 to 2,257 s each on 16 vCPUs (AMD EPYC).", "starts for a second search with the learned potential PET-MAD and D3(BJ), 2 runs (81 atoms): 127 to 139 s each on 8 vCPUs (AMD EPYC).", "searches for saddles and their ends with a learned potential, and not DFT, 2 runs (81 atoms): 12 to 110 s each on one shared H100.", "single points on a second search's paths with the learned potential PET-MAD and D3(BJ), 2 runs (81 atoms): 23 to 28 s each on 4 vCPUs (AMD EPYC, Intel Xeon).", "r²SCAN+rVV10 relaxation, with the learned potential PET-MAD choosing the steps, 7 runs (80 to 81 atoms): 36 to 761 s each on 16 vCPUs (AMD EPYC, AMD EPYC 9755, Intel Xeon, Intel Xeon 6975P-C).", "r²SCAN+rVV10 single point, with a search for lower electronic states, 10 runs (80 to 81 atoms): 76 to 423 s each on 16 vCPUs (AMD EPYC, AMD EPYC 9755, Intel Xeon, Intel Xeon 6975P-C).", "r²SCAN+rVV10 relaxation of a molecule in the DFT code, with the learned potential PET-MAD choosing the steps (1 atoms): 36 s on 8 vCPUs (AMD EPYC).", "r²SCAN+rVV10 single point of a molecule in the DFT code, with a search for lower electronic states (1 atoms): 39 s on 8 vCPUs (AMD EPYC).", "r²SCAN+rVV10 search for saddles and their ends in the DFT code, with the learned potential PET-MAD choosing the steps, 2 runs (81 atoms): 706 to 16,311 s each on 16 vCPUs (AMD EPYC).", "search for the lowest product with the learned potential PET-MAD and D3(BJ) (81 atoms): 241 s on 16 vCPUs (AMD EPYC).", "rev-vdW-DF2 single point of a molecule in the DFT code, with a search for lower electronic states (1 atoms): 11 s on 8 vCPUs (AMD EPYC).", "RPBE single point of a molecule in the DFT code, with a search for lower electronic states (1 atoms): 8 s on 8 vCPUs (AMD EPYC).", "HSE06-D3(BJ) single point of a molecule in the DFT code, with a search for lower electronic states (1 atoms): 8 s on 8 vCPUs (AMD EPYC).", "rev-vdW-DF2 single point, with a search for lower electronic states, 4 runs (80 to 81 atoms): 104 to 234 s each on 16 vCPUs (Intel Xeon, Intel Xeon 6975P-C).", "RPBE single point, with a search for lower electronic states, 4 runs (80 to 81 atoms): 56 to 135 s each on 16 vCPUs (AMD EPYC, AMD EPYC 9755, Intel Xeon).", "HSE06-D3(BJ) single point, with a search for lower electronic states (80 atoms): 16 s on one H200.", "HSE06-D3(BJ) single point, with a search for lower electronic states, 3 runs (81 atoms): 19 to 21 s each on one H100.", "r²SCAN+rVV10 force constants by finite differences in the DFT code, 7 runs (80 to 81 atoms): 419 to 3,367 s each on 16 vCPUs (AMD EPYC, AMD EPYC 9755, Intel Xeon, Intel Xeon 6975P-C, Intel Xeon Platinum 8259CL).", "r²SCAN+rVV10 force constants by finite differences in the DFT code (1 atoms): 29 s on 8 vCPUs (AMD EPYC).", "ωB97M-V single point, with a search for lower electronic states (81 atoms): 43 s on one H100.", "rev-vdW-DF2 single points on 3 structures in the DFT code, with a search for lower electronic states (81 atoms): 438 s on 16 vCPUs (AMD EPYC 9755).", "RPBE single points on 3 structures in the DFT code, with a search for lower electronic states (81 atoms): 417 s on 16 vCPUs (AMD EPYC 9755).", "HSE06-D3(BJ) single points on 3 structures in the DFT code, with a search for lower electronic states (81 atoms): 58 s on one H100.", "single points of a molecule or a capped cluster in HSE06-D3(BJ), ωB97M-V, r²SCAN+rVV10, in a triple-zeta basis, in the DFT code, 5 runs (1 to 29 atoms): 4 to 83 s each on 8 vCPUs (AMD EPYC).", "CCSD(T) of a molecule or a capped cluster in a triple-zeta basis, with MP2 in a quadruple-zeta one, in the DFT code, 4 runs (28 to 29 atoms): 212 to 1,346 s each on 32 vCPUs (AMD EPYC).", "CCSD(T) of a molecule or a capped cluster in a triple-zeta basis, with MP2 in a quadruple-zeta one, in the DFT code (1 atoms): 3 s on 8 vCPUs (AMD EPYC).", "search for open lines to the bond with the learned potential PET-MAD and D3(BJ) (81 atoms): 163 s on 16 vCPUs (Intel Xeon).", "r²SCAN+rVV10 search for a direct attack in the DFT code, with the learned potential PET-MAD choosing the steps, 5 runs (81 atoms): 605 to 2,038 s each on 16 vCPUs (AMD EPYC, AMD EPYC 9755).", "search for an intact product with the learned potential PET-MAD and D3(BJ) (81 atoms): 213 s on 16 vCPUs (Intel Xeon)."]}